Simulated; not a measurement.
{"formula": "KMnIn2Cl5", "space_group": "Cmc2_1", "property": "magnetic ground state among collinear orders", "method": {"name": "r²SCAN+U+rVV10 (U = 1.7 eV on Mn)", "program": "dft", "known_error": "On oxides and halides with a U in our tests, it told rightly whether a magnet has a net moment or is an antiferromagnet in 158 of 184, missed measured ordered moments by 0.3 μB on average, and gave an order to 10 of 11 that really have none. Its competing phases and elements may have used any of our builds. Put on one zero, their energies agreed within 0.13 meV per atom in nine of ten, but about one magnetic run in fifty ended in another state."}, "notes": ["The moments are spins alone, and a site's is that within a sphere whose radius is about 0.4 of its atom's shortest bond.", "In our tests on five chlorides and bromides, the gap in r²SCAN with a U was up to 1.5 eV too narrow."], "caution": "Some of these results are doubtful; see the notes after them.", "structure": {"cell": {"a": 4.228, "b": 17.925, "c": 13.196}, "sites": [["K", "4a", 0, 0.2214, 0], ["Mn", "4a", 0, 0.4785, 0.4404], ["In", "4a", 0, 0.1005, 0.686], ["In", "4a", 0, 0.1548, 0.2993], ["Cl", "4a", 0, 0.0482, 1.0319], ["Cl", "4a", 0, 0.2748, 0.6682], ["Cl", "4a", 0, 0.3913, 1.0115], ["Cl", "4a", 0, 0.3497, 0.3655], ["Cl", "4a", 0, 0.4698, 0.7699]], "relaxed_in": "r²SCAN+U+rVV10 (U = 1.7 eV on Mn)", "starting_structure": "a calculated one from the Alexandria database"}, "values": {"magnetic_order": "antiferromagnetic", "kind_of_order_is_decided_in_this_method": true, "net_moment_μB_per_formula_unit": 0.0, "site_moments_μB": {"Mn": [4.41, -4.41]}, "list_of_orders": [{"order": "the ground state's order (spins opposed in all of the Mn–Mn pairs at 4.23 Å, none at 6.64 Å and half at 9.21 Å)", "energy_meV_per_magnetic_atom": -12.4}, {"order": "spins opposed in all of the Mn–Mn pairs at 4.23 Å, half at 6.64 Å and half at 9.21 Å", "energy_meV_per_magnetic_atom": -12.3}, {"order": "spins opposed in all of the Mn–Mn pairs at 4.23 Å, all at 6.64 Å and half at 9.21 Å", "energy_meV_per_magnetic_atom": -12.1}, {"order": "spins opposed in none of the Mn–Mn pairs at 4.23 Å, all at 6.64 Å and all at 9.21 Å", "energy_meV_per_magnetic_atom": -0.1}, {"order": "parallel spins", "energy_meV_per_magnetic_atom": 0}]}, "ground_state": {"method": "r²SCAN+U+rVV10", "program": "dft", "energy_above_hull_meV_per_atom": 65}, "notes_on_the_results": {"notes": ["By their coarse meshes of k-points, the list's energies can be several meV off.", "The crystal's relaxation moved far from the starting structure.", "Spins are opposed in all of the Mn–Mn pairs at 4.23 Å. The spins form alternating (110) layers, 4.1 Å apart.", "This is the lowest state found from 14 collinear starts. The list's distances and energies, per Mn, are from rougher runs with fewer k-points, on the structure relaxed from parallel spins. With the two compared states relaxed and with the full k-points, this state lies 12.6 meV per Mn below parallel spins. The list leaves out further states, from −0.1 up."]}}